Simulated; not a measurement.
{"formula": "YTe5", "space_group": "Cmcm", "property": "orbital make-up of the electronic states", "method": {"name": "r²SCAN+rVV10, with Löwdin's projections of the states", "program": "our DFT code", "known_error": "In our tests on 61 crystals, our DFT code and VASP agreed within 0.05 eV on a centre and 1 point on a share nine times in ten, but another choice of orbitals often changes a share by 10 to 60% of itself, and typically moves a centre by 0.1 eV, or by 0.3 for an early metal's d and 0.7 for a metal's p."}, "notes": ["Our DFT code projects the states on free atoms' orbitals, made orthogonal by Löwdin's method, and our own script averages over energy, so counts and shares are approximate.", "A shell's centre is the mean energy of the middle 80% of its filled states, over all its element's atoms, and its marks are the means around their 10% and 90% points. Its count includes its share of the bonds, so a formally empty shell has one too.", "Energies are from the Fermi level, and states are counted down to −17 eV. A shell may have gaps between its marks, so its centre is a mean and needn't be a level. Weight in a distant band can pull a mark far out, and the centre too.", "Densities of states are of both spins, and are converged to about 5%, except beside narrow peaks and in dips. Those at the Fermi level are averaged over about 0.1 eV, so beside a steep edge they take in its tail.", "The rest of the states lies in shells that aren't named, such as most elements' outer s, or in no orbital, as between the atoms. Most metals' empty p shells aren't projected on, so their neighbours' counts and shares take in part of that weight.", "The d shell of Y is wide enough to take in part of the neighbours' states, so its weight in the filled states and at the Fermi level can be too high.", "These states are calculated without spin–orbit coupling, which would split Te 5p."], "values": {"filled_shells": {"Y 4d": {"electrons_per_atom": 2.1, "centre_eV": null, "lower_mark_eV": null, "upper_mark_eV": -0.6}, "Te 5s": {"electrons_per_atom": 1.9, "centre_eV": -10.84, "lower_mark_eV": -12.6, "upper_mark_eV": -7.2}, "Te 5p": {"electrons_per_atom": 4.1, "centre_eV": -2.43, "lower_mark_eV": -5.0, "upper_mark_eV": -0.7}}, "states_at_the_fermi_level_per_eV_per_atom": 0.28, "mean_states_per_eV_per_atom_in_ranges_from_the_fermi_level": {"−1.5 to 0 eV": 0.85, "−0.3 to 0 eV": 0.37, "0 to 0.3 eV": 0.26, "0 to 1.5 eV": 0.23}, "shares_at_the_fermi_level_percent": {"Te 5p": 86, "Y 4d": 10, "Te 5s": 3, "the rest": 2}, "states_at_the_fermi_level_per_eV_per_atom_of_its_element": {"Y 4d": 0.16, "Te 5s": 0.008, "Te 5p": 0.29}}, "structure": {"cell": {"a": 3.962, "b": 15.798, "c": 13.77}, "sites": [["Y", "4c", 0, 0.1773, 0.25], ["Te", "4c", 0, 0.8282, 0.25], ["Te", "8f", 0, 0.2889, 0.0642], ["Te", "8f", 0, 0.4496, 0.6509]], "relaxed_in": "r²SCAN+rVV10", "starting_structure": "a calculated one from the Alexandria database"}, "ground_state": {"method": "r²SCAN+rVV10", "program": "our DFT code", "energy_above_hull_meV_per_atom": 102, "magnetic_order": "none"}, "notes_on_the_results": {"notes": ["Part of Y 4d lies far down, among the s bands, which pull its lower mark down to −10.0 eV, and can pull its centre too, which comes out at −2.64 eV, so neither is given as a value.", "Within 1.5 eV of the Fermi level the density of states, per eV and atom and averaged over about 0.1 eV, is highest (1.35) at −1.40 eV. It stays above half of that from −2.28 to −0.38 eV, which reaches beyond those 1.5 eV. Within 1.5 eV of the Fermi level it is lowest (0.033) at +0.75 eV."]}, "run_times": {"this_property": ["Our DFT code, r²SCAN+rVV10 single point with density of states (12 atoms, 243 k-points, 1,445-point k-mesh for the density of states): 1.8 min on 16 vCPUs (Intel Xeon)."]}}